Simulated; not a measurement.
{"formula": "Li4GeTcO6", "space_group": "C2", "property": "refractive index and optical absorption", "method": {"name": "r²SCAN by independent particles, moved to HSE06's gap, without excitons, local fields, phonons or spin–orbit coupling", "program": "dft", "known_error": "We have no test on magnets, and in our tests on 54 other crystals with direct gaps over 1.2 eV, it missed the refractive index measured below the gap by 3% on average."}, "notes": ["In a magnet one shift for all transitions is crude, and those within an ion's own shell, which colour many such crystals, are missing.", "The onsets share the error of HSE06's gap. In our one test on a magnet of a 4d or 5d metal HSE06's gap was about 2 eV wider than the measured one, and in 44 magnetic insulators of 3d metals it missed by 0.7 eV on average.", "The remaining notes are on the crystal's structure and ground state.", "r²SCAN can choose the wrong magnetic order, or give one to a crystal that really has none."], "caution": "The crystal's structure or ground state is in some doubt; see the notes after the results.", "values": {"refractive_index_at_long_wavelengths": 1.98, "electronic_permittivity": 3.92, "refractive_index_at_589_nm": 2.03, "refractive_index_at_589_nm_by_polarisation": {"perpendicular to the ab plane": 1.93, "at 25° from b": 2.05, "at 25° from a": 2.1}, "birefringence_at_long_wavelengths": 0.14, "birefringence_at_589_nm": 0.17, "abbe_number": 26, "onset_of_direct_absorption_at_1_per_μm_eV": 3.46, "onset_above_band_gap_eV": 0.11, "onset_of_direct_absorption_at_10_per_μm_eV": 3.7, "direct_absorption_at_589_nm_per_μm": 0, "efficiency_of_an_ideal_solar_cell_0.5_μm_thick_by_direct_absorption_percent": 1.3}, "structure": {"cell": {"a": 5.078, "b": 8.79, "c": 5.065, "beta": 109.66}, "sites": [["Li", "2a", 0, 0, 0], ["Li", "2a", 0, 0.3213, 0], ["Li", "2a", 0, 0.671, 0], ["Li", "2b", 0, 0.1621, 0.5], ["Ge", "2b", 0, 0.8297, 0.5], ["Tc", "2b", 0, 0.4955, 0.5], ["O", "4c", 0.2212, 0.6703, 0.7293], ["O", "4c", 0.2354, 0.8357, 0.2754], ["O", "4c", 0.2419, 0.981, 0.7271]], "relaxed_in": "r²SCAN", "starting_structure": "a calculated one from the Open Quantum Materials Database"}, "ground_state": {"method": "r²SCAN", "program": "dft", "energy_above_hull_meV_per_atom": 21, "magnetic_order": "antiferromagnetic"}, "notes_on_the_results": {"notes": ["Every transition is moved up by 1.38 eV, which makes the least direct gap 3.44 eV, as in HSE06. The band gap in HSE06 is 3.36 eV, and without phonons nothing is absorbed between the two.", "The transition across r²SCAN's least direct gap is weak: its Kane energy 2|p|²/m is 0.04 eV, as a mean over polarisations. No transition at that point up to 3.0 eV higher has a mean Kane energy of 1 eV.", "Some polarisation reaches 1 per μm at 3.44 eV, and at 3.62 eV all of them do, a spread of 0.18 eV. The first polarisation lies at 45° from a and the last at 10° from c, 90° apart.", "Up to 10 eV, the mean ε₂, smoothed by 0.1 eV, has peaks of 1.4 at 3.9 eV, 3.2 at 5.9 eV and 6.7 at 8.6 eV.", "The remaining notes are on the crystal's structure and ground state.", "A non-collinear magnetic order, of which none was calculated, is likely to be lower.", "Without a U, the gap in r²SCAN of a compound with moments on an open d shell can be several times too narrow."]}, "run_times": {"this_property": ["HSE06 single point with band energies (24 atoms, 32 k-points, bands at 4 k-points, spin-polarised): 50 s on 16 vCPUs (Intel Xeon).", "r²SCAN single point with independent-particle optics (24 atoms, 180 k-points, 90-point k-mesh for the optics, 142 bands, k·p interpolation between the k-points, spin-polarised): 65 s on 16 vCPUs (Intel Xeon).", "r²SCAN single point with independent-particle optics (24 atoms, 180 k-points, 1 k-point for the optics, 41 empty bands, spin-polarised): 47 s on 16 vCPUs (Intel Xeon).", "Together these used 43 vCPU-minutes."]}}